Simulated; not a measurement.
{"material": "amorphous SiO₂/largely crystalline HfO₂ with an oxide layer of 50% La and 50% Ta", "family": "dipole layers between amorphous silica and largely crystalline hafnia", "design": {"dopant": "La", "codopant": "Ta", "share": 50}, "added_cations_1e14_per_cm2": {"La": 3.63, "Ta": 3.63}, "method": "Learned potentials made this structure. NEP89 quenched the two films, and PET-MAD relaxed them, and then, with every mass set to 25 u, melted the middle of the stack at 5000 K, held it at 3200 K for 4.5 ps, cooled it to 1400 K in 9 ps and then to 100 K, and relaxed it. r²SCAN at 500 eV (PAW, Γ point, dipole correction) then relaxed it for up to 12 steps, towards 0.12 eV/Å. Atoms tagged 0 stayed where the potentials put them, and those tagged 2 moved as one body. The undoped stacks' and crystalline oxides' values were calculated beforehand in the DFT code, with the same PAW files. A threshold shift is the vacuum step of a blank, which is the same stack with a layer of HfO₂, less this stack's.", "check_against_measurements": "This method missed its check: for six elements, differences between mean shifts were 0.32 V off, where 0.25 was allowed and predicting no change gives 0.44. That supports a large change's direction, and not its size. The other quantities are unchecked.", "limits": "There is no silicon channel, gate metal or fixed charge, and the layer was put at the interface by hand. The potentials have no explicit long-range electrostatics. PET-MAD's energies favour large dipoles more than r²SCAN's do, so it probably exaggerates differences between layers. The slab's free faces can set its gap. The melt's height is fixed by an assumed volume for each oxide, which the added thickness mostly repeats.", "note": "This is one small glass. Its step scatters from glass to glass by 0.6 to 1.2 V, depending on the layer, so only the mean of many is a prediction. A state's shares are as the DFT code divides it among the atoms, and another division would give other shares.", "zero_of_the_shifts": "The blank only adds HfO₂ to HfO₂, which should shift nothing, yet its vacuum step lies 0.26 ± 0.05 V from that of the stack with no layer, for an unknown cause. So the zero of these shifts is unsure by about that much, and those from the blank were mostly more negative than the measured ones.", "threshold_shift_of_all_cells_V": {"mean": -0.384, "standard_error": 0.066, "cells": 128, "mean_from_the_stack_with_no_layer": -0.119}, "r2SCAN": {"vacuum_step_hafnia_less_silica_eV": -0.066, "slab_gap_eV": 3.831, "highest_filled_state_shares": {"Si": 0.0, "O": 0.94, "Hf": 0.05, "La": 0.0, "Ta": 0.0}, "lowest_empty_state_shares": {"Si": 0.07, "O": 0.3, "Hf": 0.0, "La": 0.63, "Ta": 0.01}, "threshold_shift_V": -2.239, "largest_force_left_eV_per_angstrom": 0.112, "dopants": {"La": {"effective_coordination_number": 5.85, "oxygen_bond_angstrom": 2.458, "share_of_its_oxygens_on_Si": 0.36, "share_of_its_oxygens_on_Hf": 0.64}, "Ta": {"effective_coordination_number": 5.16, "oxygen_bond_angstrom": 1.947, "share_of_its_oxygens_on_Si": 0.35, "share_of_its_oxygens_on_Hf": 0.6}}, "Si_O_Si_bridges": 40, "oxygens_on_one_Si": 16, "O_O_bonds": 0}, "structure_from_the_learned_potentials": {"cell_angstrom": [10.5, 10.5, 30.0], "elements": "Si O Si Si Si O O Si O O Si O O O O O Si O Si O O O O Si O Si Si O O O O Si O O O Si Si Si O O O Si Si Si Si O Si O O O O O O Si O O Si O O O O O O O O O Si O O Si O O Hf Hf O O O O Hf O Hf O O O O O O O Hf O O O O Hf Hf O O O Hf Hf O O Hf Hf O O O Hf O O O O O O O Hf Hf O Hf O O O O O O O O Hf O Hf O Hf Hf O O Hf O Hf O Hf O Hf Hf O La O La La O La O O O O O Ta Ta O O O Ta O O O Ta O O O", "tags": "000101000001100001110101011000110100001110110110101011000011010011101011212221211122111211212222122122212211221122212211112211121211211221221111111111111111111111111111", "positions_angstrom": [[4.517, 4.554, 6.367], [3.075, 4.313, 7.06], [4.161, 9.939, 6.384], [7.006, 9.808, 12.583], [8.043, 7.101, 6.45], [4.387, 0.422, 10.338], [4.951, 3.144, 5.71], [3.866, 0.668, 8.865], [1.1, 3.578, 8.727], [8.564, 9.489, 8.816], [5.426, 1.963, 6.727], [7.346, 9.186, 11.108], [10.272, 9.942, 13.369], [9.339, 2.092, 8.455], [1.422, 2.11, 6.62], [8.844, 5.83, 5.853], [1.598, 0.598, 7.2], [3.155, 9.738, 12.356], [3.273, 7.6, 15.905], [9.446, 7.745, 10.644], [9.036, 8.365, 6.512], [4.24, 4.602, 11.639], [6.899, 2.22, 7.293], [0.598, 3.874, 15.081], [2.257, 0.732, 8.679], [5.043, 6.012, 11.476], [8.824, 9.194, 10.372], [7.51, 6.721, 7.947], [4.508, 1.939, 8.081], [8.569, 0.456, 6.558], [4.037, 7.255, 11.79], [10.059, 3.602, 12.382], [5.689, 4.797, 7.474], [4.008, 3.641, 14.156], [2.621, 10.382, 6.165], [6.006, 6.187, 8.246], [9.541, 4.578, 6.569], [8.461, 1.982, 7.074], [3.848, 8.0, 14.388], [5.77, 6.09, 9.881], [8.813, 4.533, 12.769], [9.264, 9.726, 7.348], [4.594, 3.33, 12.643], [4.124, 2.494, 15.337], [1.624, 3.633, 7.174], [1.174, 9.989, 15.58], [9.547, 0.512, 12.442], [5.227, 0.574, 5.912], [6.382, 6.064, 12.365], [0.638, 4.596, 6.309], [3.818, 1.952, 12.232], [5.017, 7.252, 7.525], [9.668, 10.473, 10.917], [3.239, 8.19, 12.886], [9.304, 4.631, 8.202], [4.519, 5.859, 5.376], [5.155, 7.275, 5.899], [0.322, 10.137, 7.393], [1.643, 7.472, 15.716], [1.653, 7.834, 13.035], [6.736, 7.377, 5.515], [3.386, 1.108, 14.995], [4.384, 8.617, 5.477], [4.37, 9.854, 8.023], [9.95, 3.832, 10.682], [10.077, 2.013, 12.534], [4.193, 0.408, 11.942], [8.979, 3.137, 6.052], [3.229, 2.91, 16.648], [10.008, 3.449, 9.087], [7.276, 6.274, 15.956], [1.414, 4.857, 16.061], [3.673, 2.926, 23.104], [1.843, 6.03, 20.565], [8.916, 1.515, 22.619], [3.675, 1.554, 24.578], [1.926, 4.044, 22.802], [3.857, 5.481, 20.611], [0.174, 2.93, 23.099], [7.263, 3.166, 20.996], [5.283, 3.851, 20.269], [9.64, 7.472, 14.784], [5.422, 1.516, 22.618], [3.671, 6.814, 24.549], [8.791, 8.907, 16.655], [0.963, 0.172, 20.548], [4.924, 0.788, 17.182], [1.928, 9.301, 22.79], [5.209, 7.262, 20.355], [2.103, 3.61, 19.075], [7.174, 4.375, 24.623], [10.179, 5.47, 20.494], [3.67, 4.372, 24.624], [0.177, 8.184, 23.07], [5.422, 5.522, 24.188], [8.922, 4.041, 22.807], [7.1, 0.015, 18.153], [3.68, 9.61, 24.608], [8.927, 0.26, 24.196], [5.21, 9.407, 17.806], [5.422, 4.042, 22.812], [0.176, 4.374, 24.617], [7.176, 8.181, 23.074], [2.98, 4.714, 17.595], [0.173, 6.814, 24.542], [5.419, 6.769, 22.596], [2.588, 0.506, 18.658], [8.966, 7.337, 20.395], [5.431, 9.299, 22.793], [1.926, 6.774, 22.592], [0.219, 2.795, 20.951], [0.399, 8.828, 18.254], [7.171, 1.556, 24.58], [0.178, 9.612, 24.608], [0.176, 1.555, 24.569], [9.17, 3.656, 20.148], [3.678, 8.182, 23.072], [7.171, 6.814, 24.551], [6.659, 5.657, 17.963], [4.905, 4.494, 18.315], [0.725, 2.367, 15.733], [3.19, 7.941, 20.686], [8.918, 6.77, 22.593], [7.18, 9.611, 24.613], [7.083, 7.974, 21.024], [3.714, 2.692, 21.011], [1.865, 6.298, 18.596], [1.925, 5.522, 24.181], [7.322, 3.757, 17.369], [7.171, 2.928, 23.105], [8.206, 1.531, 16.332], [9.292, 10.162, 18.142], [8.923, 5.522, 24.183], [0.748, 4.043, 13.443], [5.188, 9.416, 19.832], [5.429, 0.26, 24.197], [1.93, 1.518, 22.617], [2.142, 0.882, 16.611], [8.926, 9.299, 22.791], [1.929, 0.26, 24.194], [0.446, 7.876, 20.843], [1.994, 1.933, 20.212], [1.756, 9.244, 19.632], [0.214, 1.124, 17.676], [7.193, 4.133, 14.544], [7.32, 8.618, 13.632], [10.428, 6.505, 17.184], [6.895, 0.324, 20.56], [6.161, 8.825, 16.112], [8.198, 5.978, 11.006], [3.447, 8.838, 16.975], [8.444, 6.601, 18.592], [6.513, 5.526, 20.038], [3.86, 6.203, 16.428], [5.727, 2.565, 15.688], [6.5, 1.83, 17.463], [0.605, 8.599, 14.441], [5.835, 2.142, 19.222], [8.808, 9.37, 19.859], [5.54, 10.409, 12.67], [7.655, 8.063, 15.426], [7.99, 0.56, 12.875], [9.877, 4.108, 18.252], [6.176, 3.188, 12.753], [9.566, 2.614, 17.109], [8.69, 1.924, 18.885], [5.55, 7.327, 18.37], [9.499, 4.037, 15.531]]}, "structure_after_r2SCAN": {"cell_angstrom": [10.5, 10.5, 30.0], "elements": "Si O Si Si Si O O Si O O Si O O O O O Si O Si O O O O Si O Si Si O O O O Si O O O Si Si Si O O O Si Si Si Si O Si O O O O O O Si O O Si O O O O O O O O O Si O O Si O O Hf Hf O O O O Hf O Hf O O O O O O O Hf O O O O Hf Hf O O O Hf Hf O O Hf Hf O O O Hf O O O O O O O Hf Hf O Hf O O O O O O O O Hf O Hf O Hf Hf O O Hf O Hf O Hf O Hf Hf O La O La La O La O O O O O Ta Ta O O O Ta O O O Ta O O O", "tags": "000101000001100001110101011000110100001110110110101011000011010011101011212221211122111211212222122122212211221122212211112211121211211221221111111111111111111111111111", "positions_angstrom": [[4.517, 4.554, 6.367], [3.075, 4.313, 7.06], [4.161, 9.939, 6.384], [6.915, 10.053, 12.543], [8.043, 7.101, 6.45], [4.419, 0.453, 10.323], [4.951, 3.144, 5.71], [3.866, 0.668, 8.865], [1.1, 3.578, 8.727], [8.564, 9.489, 8.816], [5.426, 1.963, 6.727], [7.189, 9.535, 11.017], [10.168, 9.976, 13.269], [9.339, 2.092, 8.455], [1.422, 2.11, 6.62], [8.844, 5.83, 5.853], [1.598, 0.598, 7.2], [3.102, 9.836, 12.268], [3.208, 7.596, 15.715], [9.256, 7.906, 10.802], [9.036, 8.365, 6.512], [4.117, 4.737, 11.546], [6.899, 2.22, 7.293], [0.555, 3.919, 14.951], [2.257, 0.732, 8.679], [4.99, 6.102, 11.424], [8.699, 9.356, 10.403], [7.51, 6.721, 7.947], [4.508, 1.939, 8.081], [8.569, 0.456, 6.558], [4.02, 7.389, 11.626], [10.049, 3.654, 12.331], [5.689, 4.797, 7.474], [3.896, 3.716, 14.022], [2.621, 10.382, 6.165], [6.006, 6.187, 8.246], [9.541, 4.578, 6.569], [8.461, 1.982, 7.074], [3.789, 8.028, 14.215], [5.77, 6.118, 9.862], [8.745, 4.513, 12.689], [9.264, 9.726, 7.348], [4.467, 3.433, 12.504], [4.013, 2.523, 15.157], [1.624, 3.633, 7.174], [1.121, 9.973, 15.414], [9.497, 0.625, 12.413], [5.227, 0.574, 5.912], [6.304, 6.129, 12.348], [0.638, 4.596, 6.309], [3.659, 2.083, 12.052], [5.017, 7.252, 7.525], [9.588, 10.634, 10.869], [3.18, 8.274, 12.732], [9.304, 4.631, 8.202], [4.519, 5.859, 5.376], [5.155, 7.275, 5.899], [0.322, 10.137, 7.393], [1.583, 7.458, 15.497], [1.596, 7.9, 12.82], [6.736, 7.377, 5.515], [3.266, 1.161, 14.765], [4.384, 8.617, 5.477], [4.37, 9.854, 8.023], [9.939, 3.853, 10.652], [10.141, 2.078, 12.547], [4.118, 0.538, 11.915], [8.979, 3.137, 6.052], [3.16, 2.918, 16.494], [10.008, 3.449, 9.087], [7.224, 6.276, 15.753], [1.36, 4.874, 15.951], [3.598, 2.911, 22.866], [1.777, 6.014, 20.346], [8.841, 1.5, 22.38], [3.6, 1.539, 24.34], [1.851, 4.029, 22.564], [3.799, 5.482, 20.367], [0.099, 2.914, 22.861], [7.181, 3.138, 20.764], [5.219, 3.844, 20.044], [9.57, 7.458, 14.564], [5.347, 1.5, 22.38], [3.596, 6.799, 24.311], [8.731, 8.947, 16.421], [0.862, 0.183, 20.316], [4.823, 0.758, 16.941], [1.853, 9.286, 22.552], [5.142, 7.255, 20.14], [2.016, 3.674, 18.921], [7.099, 4.359, 24.384], [10.109, 5.489, 20.262], [3.595, 4.357, 24.386], [0.102, 8.169, 22.832], [5.347, 5.507, 23.95], [8.847, 4.026, 22.569], [7.023, 0.017, 17.919], [3.604, 9.595, 24.37], [8.852, 0.244, 23.958], [5.148, 9.391, 17.603], [5.346, 4.027, 22.574], [0.101, 4.359, 24.379], [7.101, 8.166, 22.836], [2.925, 4.742, 17.434], [0.098, 6.799, 24.304], [5.344, 6.754, 22.358], [2.524, 0.512, 18.463], [8.894, 7.354, 20.179], [5.356, 9.284, 22.555], [1.851, 6.759, 22.354], [0.137, 2.803, 20.724], [0.313, 8.844, 18.045], [7.096, 1.541, 24.341], [0.103, 9.596, 24.37], [0.101, 1.54, 24.331], [9.087, 3.667, 19.943], [3.603, 8.166, 22.834], [7.096, 6.799, 24.312], [6.606, 5.664, 17.749], [4.857, 4.506, 18.1], [0.658, 2.395, 15.541], [3.122, 7.939, 20.474], [8.843, 6.755, 22.354], [7.105, 9.596, 24.375], [7.017, 7.97, 20.791], [3.646, 2.681, 20.78], [1.82, 6.345, 18.384], [1.85, 5.507, 23.942], [7.235, 3.746, 17.113], [7.096, 2.913, 22.867], [8.143, 1.531, 16.133], [9.229, 10.199, 17.932], [8.848, 5.507, 23.945], [0.736, 4.184, 13.33], [5.125, 9.405, 19.615], [5.354, 0.245, 23.959], [1.854, 1.502, 22.378], [2.07, 0.88, 16.426], [8.851, 9.284, 22.553], [1.854, 0.245, 23.956], [0.379, 7.888, 20.615], [1.911, 1.936, 20.004], [1.674, 9.243, 19.433], [0.167, 1.156, 17.482], [7.102, 4.132, 14.43], [7.275, 8.78, 13.471], [10.36, 6.524, 17.022], [6.844, 0.328, 20.346], [6.093, 8.793, 15.916], [8.159, 6.038, 11.028], [3.375, 8.818, 16.793], [8.366, 6.634, 18.376], [6.469, 5.51, 19.819], [3.804, 6.196, 16.211], [5.622, 2.558, 15.476], [6.396, 1.803, 17.227], [0.54, 8.595, 14.258], [5.745, 2.145, 18.97], [8.728, 9.388, 19.628], [5.455, 10.654, 12.73], [7.601, 8.081, 15.219], [7.947, 0.767, 12.859], [9.755, 4.13, 18.055], [6.044, 3.265, 12.579], [9.487, 2.633, 16.904], [8.638, 1.916, 18.685], [5.475, 7.309, 18.152], [9.452, 4.08, 15.365]]}, "run_times": ["melt and quench of 2 cells with the learned potential PET-MAD, 64 runs (168 atoms): 2,310 to 6,753 s each on 4 vCPUs (AMD EPYC, Intel Xeon).", "r²SCAN relaxation, 128 runs (168 atoms): 128 to 709 s each on 16 vCPUs (AMD EPYC, Intel Xeon).", "HSE06 single point, 4 runs (168 atoms): 451 to 754 s each on 16 vCPUs (AMD EPYC)."]}